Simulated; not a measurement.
{"material": "Cu(111) on LaPO₄(010) (monazite structure)", "family": "metal films on oxides and halides", "design": {"metal": "Cu(111)", "substrate": "LaPO4(010)"}, "interface": "Cu(111) on LaPO₄(010) (monazite structure)", "metal_structure": "fcc", "model": "A clean film on a clean face, at 0 K. It is strained to a common cell with at least six of its atoms to a layer, and never to a smaller one or a multiple of that, even where the two lattices match, so it usually meets the face at many different sites. The work of adhesion is the work to part them, or twice the metal's surface energy if that is less. The contact angle follows from it by the Young–Dupré equation.", "method": "r²SCAN+rVV10 with PAW at 450 eV, in the DFT code. The learned potential PET-MAD searched for the face's reconstruction and the film's placing, and DFT relaxed the lowest that it found, with the ceramic's lower half held and the film's outer layers rigid. There is no dipole correction. Each material's crystal and surface energy, and an insulator's band edges, were calculated once beforehand, and aren't among this design's timed runs.", "check_against_measurements": {"summary": "The work of adhesion was compared with published wetting, mostly read at second hand (Harding 1970, Ogino 1973, Li 1992, Gladkikh 2015, and others). Nearly all is of liquid drops, whose works were divided by 0.78, the median ratio of the liquids' measured tensions to the calculated surface energies. On 46 pairs, changes were 0.73 J/m² off, against 0.84 for predicting none, but changes of substrate alone were no better than predicting none, and Fe, Co and Ni on silica came out about 1 J/m² too low. So the least change is supported only for a change of metal. A single contact angle, fitted to all pairs, does better, at 0.60. Pairs that reacted in the laboratory were left out, though some are allowed here, such as Ti on MgO. The angle was not scored, and the height and the barrier are unchecked. Three pairs that were found later, on Y₂O₃ and BaTiO₃, were missed by 0.4 to 0.6 J/m², and leave those figures nearly as they are. Only 16 of the listed crystals were compared, so the rest are unchecked, as are films of Sb, Bi and compounds.", "properties": {"work of adhesion": {"bar": "missed, with an error in a change of 0.73 J/m² where at most 0.45 was allowed, and 73% of signs right where 80% were needed", "least_change_taken_as_resolved": "0.8 J/m²"}}, "failed": {"a work of adhesion's change between two substrates": "an error in a change of 0.68 J/m², against a bar of 0.45 and 0.60 for predicting no change"}}, "work_of_adhesion_J_per_m2": 0.59, "work_to_part_J_per_m2": 0.59, "work_to_part_before_sides_relax_J_per_m2": 0.65, "work_to_part_by_PET_MAD_J_per_m2": 0.32, "given_back_as_sides_relax_J_per_m2": {"film": 0.02, "ceramic": 0.04}, "contact_angle_degrees": 133, "metal_surface_energy_J_per_m2": 1.85, "ceramic_surface_energy_mean_of_both_faces_J_per_m2": 0.8, "first_layer_above_highest_ceramic_atom_angstrom": 2.06, "first_layer_to_nearest_ceramic_atom": {"Cu–O": {"least_angstrom": 2.06, "mean_angstrom": 3.05, "film_atoms": 8, "film_atoms_near_the_least": 1, "near_means_within_angstrom": 0.35}, "Cu–La": {"least_angstrom": 3.21, "mean_angstrom": 3.92, "film_atoms": 8, "film_atoms_near_the_least": 1, "near_means_within_angstrom": 0.35}, "Cu–P": {"least_angstrom": 3.24, "mean_angstrom": 4.0, "film_atoms": 8, "film_atoms_near_the_least": 3, "near_means_within_angstrom": 0.35}}, "in_the_top_angstrom_of_a_cell_of_the_bare_face": "2 O and 1 P", "area_angstrom2": 43.1, "film_principal_strains": [0.0422, -0.0581], "angle_as_laid_between_film_shortest_in_plane_bond_and_face_shortest_repeat_degrees": 20.3, "k_mesh": [4, 4, 1], "electron_barrier_with_HSE06_edges_eV": 3.62, "ceramic_HSE06_gap_on_its_mesh_eV": 7.56, "barrier_range_over_the_middle_atoms_eV": 0.26, "barrier_definition": "The bulk's HSE06 conduction edge, lined up on the electrostatic potential at the slab's middle atoms, less the slab's r²SCAN+rVV10 Fermi level. The range is the span of those atoms' line-ups. That span is between single sites of a thin, relaxed slab, and isn't the mean's error. In 173 test designs the innermost atoms alone moved the mean by at most about 0.25 eV.", "bulk_HSE06_and_r2SCAN_edges_seconds_on_16_CPUs": 391, "crystals": ["LaPO₄ is indexed in P21/c, with a = 6.492 Å, b = 7.067 Å, c = 8.277 Å, β = 126.6°, as DFT relaxed it. It started from the Crystallography Open Database's entry 9001647, which PET-MAD relaxed first."], "structure_relaxed_by_PET_MAD": {"cell_angstrom": [[-3.874, 5.209, 0.0], [-4.403, -5.209, 0.0], [0.0, 0.0, 33.062]], "elements": ["O", "O", "La", "P", "O", "O", "O", "O", "P", "La", "O", "O", "O", "O", "La", "P", "O", "O", "O", "O", "P", "La", "O", "O", "O", "O", "La", "P", "O", "O", "O", "O", "P", "La", "O", "O", "O", "O", "La", "P", "O", "O", "O", "O", "P", "La", "O", "O", "Cu", "Cu", "Cu", "Cu", "Cu", "Cu", "Cu", "Cu", "Cu", "Cu", "Cu", "Cu", "Cu", "Cu", "Cu", "Cu", "Cu", "Cu", "Cu", "Cu", "Cu", "Cu", "Cu", "Cu", "Cu", "Cu", "Cu", "Cu", "Cu", "Cu", "Cu", "Cu"], "positions_angstrom": [[-5.61, -0.474, 5.5], [-3.218, -1.29, 6.146], [-6.732, 1.346, 6.584], [-4.724, -1.242, 6.48], [-0.38, -0.24, 6.805], [-5.141, -2.728, 6.654], [-4.594, 2.404, 6.962], [-4.801, -0.417, 7.815], [-4.262, 3.72, 7.71], [-2.506, 0.94, 7.718], [-2.875, 3.44, 8.296], [-1.446, -1.162, 8.793], [-6.91, 1.172, 8.957], [-5.453, -3.491, 9.569], [-5.795, -0.864, 10.035], [-4.0, -3.548, 10.058], [-3.553, 0.678, 10.044], [-3.657, -2.124, 10.494], [-3.336, 3.088, 10.982], [-3.894, -4.588, 11.201], [-3.709, 1.632, 11.26], [-1.649, -0.934, 11.27], [-5.214, 1.678, 11.612], [-2.823, 1.033, 12.364], [-5.454, -1.033, 12.478], [-3.068, -1.677, 13.241], [-6.634, 0.929, 13.571], [-4.572, -1.626, 13.586], [-4.399, 4.599, 13.669], [-4.949, -3.077, 13.875], [-4.634, 2.138, 14.376], [-4.725, -0.671, 14.803], [-4.29, 3.56, 14.815], [-2.486, 0.863, 14.804], [-2.824, 3.491, 15.272], [-1.358, -1.153, 15.927], [-6.859, 1.136, 16.065], [-5.428, -3.446, 16.578], [-5.802, -0.955, 17.128], [-4.026, -3.708, 17.153], [-3.556, 0.444, 17.056], [-3.681, -2.37, 17.846], [-3.202, 2.774, 18.116], [-7.908, 0.279, 18.089], [-3.62, 1.313, 18.336], [-1.552, -1.314, 18.363], [-5.094, 1.345, 18.783], [-2.698, 0.606, 19.35], [-3.064, 0.317, 21.336], [-4.947, 4.196, 21.483], [-2.936, 2.978, 21.408], [-5.227, -0.987, 21.381], [-3.22, -2.284, 21.416], [-5.105, 1.631, 21.279], [-5.331, -3.547, 21.439], [-7.244, 0.314, 21.399], [-3.584, 1.66, 23.399], [-1.587, 0.371, 23.459], [-3.445, 4.276, 23.479], [-5.705, 0.382, 23.41], [-3.7, -0.912, 23.426], [-5.591, 2.939, 23.461], [-5.845, -2.23, 23.46], [-3.851, -3.551, 23.465], [-4.068, 3.007, 25.506], [-2.064, 1.704, 25.506], [-0.061, 0.402, 25.506], [-6.203, 1.704, 25.506], [-4.2, 0.402, 25.506], [-2.196, -0.9, 25.506], [-6.335, -0.9, 25.506], [-4.332, -2.203, 25.506], [-2.82, 0.402, 27.562], [-4.691, 4.309, 27.562], [-2.688, 3.007, 27.562], [-4.955, -0.9, 27.562], [-2.952, -2.203, 27.562], [-4.823, 1.704, 27.562], [-5.087, -3.505, 27.562], [-6.958, 0.402, 27.562]]}, "structure_relaxed_by_DFT": {"cell_angstrom": [[-3.874, 5.209, 0.0], [-4.403, -5.209, 0.0], [0.0, 0.0, 33.062]], "elements": ["O", "O", "La", "P", "O", "O", "O", "O", "P", "La", "O", "O", "O", "O", "La", "P", "O", "O", "O", "O", "P", "La", "O", "O", "O", "O", "La", "P", "O", "O", "O", "O", "P", "La", "O", "O", "O", "O", "La", "P", "O", "O", "O", "O", "P", "La", "O", "O", "Cu", "Cu", "Cu", "Cu", "Cu", "Cu", "Cu", "Cu", "Cu", "Cu", "Cu", "Cu", "Cu", "Cu", "Cu", "Cu", "Cu", "Cu", "Cu", "Cu", "Cu", "Cu", "Cu", "Cu", "Cu", "Cu", "Cu", "Cu", "Cu", "Cu", "Cu", "Cu"], "positions_angstrom": [[-5.61, -0.474, 5.5], [-3.218, -1.29, 6.146], [-6.732, 1.346, 6.584], [-4.724, -1.242, 6.48], [-0.38, -0.24, 6.805], [-5.141, -2.728, 6.654], [-4.594, 2.404, 6.962], [-4.801, -0.417, 7.815], [-4.262, 3.72, 7.71], [-2.506, 0.94, 7.718], [-2.875, 3.44, 8.296], [-1.446, -1.162, 8.793], [-6.91, 1.172, 8.957], [-5.453, -3.491, 9.569], [-5.795, -0.864, 10.035], [-4.0, -3.548, 10.058], [-3.553, 0.678, 10.044], [-3.657, -2.124, 10.494], [-3.336, 3.088, 10.982], [-3.894, -4.588, 11.201], [-3.709, 1.632, 11.26], [-1.649, -0.934, 11.27], [-5.214, 1.678, 11.612], [-2.823, 1.033, 12.364], [-5.454, -1.033, 12.478], [-3.065, -1.678, 13.234], [-6.632, 0.932, 13.568], [-4.57, -1.63, 13.584], [-4.395, 4.586, 13.641], [-4.943, -3.085, 13.87], [-4.631, 2.124, 14.367], [-4.725, -0.674, 14.799], [-4.285, 3.552, 14.791], [-2.478, 0.861, 14.792], [-2.819, 3.491, 15.25], [-1.355, -1.155, 15.899], [-6.862, 1.148, 16.044], [-5.429, -3.443, 16.573], [-5.803, -0.953, 17.116], [-4.025, -3.708, 17.136], [-3.509, 0.41, 17.034], [-3.682, -2.374, 17.844], [-3.209, 2.771, 18.067], [-7.899, 0.274, 18.066], [-3.61, 1.304, 18.294], [-1.559, -1.309, 18.323], [-5.093, 1.318, 18.705], [-2.686, 0.622, 19.324], [-3.043, 0.308, 21.327], [-4.923, 4.181, 21.477], [-2.909, 2.962, 21.38], [-5.195, -0.997, 21.39], [-3.192, -2.297, 21.398], [-5.08, 1.621, 21.326], [-5.305, -3.565, 21.408], [-7.215, 0.294, 21.365], [-3.572, 1.662, 23.395], [-1.575, 0.37, 23.442], [-3.437, 4.273, 23.466], [-5.703, 0.369, 23.415], [-3.693, -0.921, 23.42], [-5.587, 2.942, 23.464], [-5.84, -2.241, 23.448], [-3.84, -3.558, 23.442], [-4.087, 3.028, 25.491], [-2.083, 1.725, 25.491], [-0.08, 0.423, 25.491], [-6.222, 1.725, 25.491], [-4.219, 0.423, 25.491], [-2.215, -0.879, 25.491], [-6.354, -0.879, 25.491], [-4.351, -2.182, 25.491], [-2.839, 0.423, 27.547], [-4.71, 4.33, 27.547], [-2.707, 3.028, 27.547], [-4.974, -0.879, 27.547], [-2.971, -2.182, 27.547], [-4.842, 1.725, 27.547], [-5.106, -3.484, 27.547], [-6.978, 0.423, 27.547]]}, "run_times": ["search of a film's placings with PET-MAD (80 atoms): 44 s on 16 vCPUs (Intel Xeon).", "r²SCAN+rVV10 relaxation of a slab, 5 runs (32 to 80 atoms): 33 to 300 s each on 16 vCPUs (AMD EPYC, Intel Xeon).", "r²SCAN+rVV10 levels of a slab (80 atoms): 95 s on 16 vCPUs (AMD EPYC)."]}